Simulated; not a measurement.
{"formula": "BaCa2MgRh", "space_group": "P4/mmm", "property": "optical response and colour of a metal", "method": {"name": "r²SCAN", "program": "dft", "known_error": "In our tests on 21 metals, its reflectance near 633 nm missed the measured one by 4 percentage points in the median, but by 19 to 28 in copper, TiN and AuAl₂, and in an earlier test by 38 in VN."}, "notes": ["The spectrum is that of independent particles, without local fields or spin–orbit coupling. The free electrons' damping isn't calculated, but taken as 0.1 eV. The transitions between bands are smeared by 0.1 eV, and their lifetimes, which would smooth peaks and dips, are left out.", "A reflectance is a flat surface's at normal incidence, and the colour is that of its mirror reflection in daylight. They and ε are means over polarisations. The film is free-standing and has that mean ε, and the sunlight is AM1.5G. The sphere is far smaller than the wavelength, and a value for a range is a mean over photon energy.", "These are the figures of the magnetic order that is given, and can change much with that order. The plasma energy and colour can be far off if the moments are false.", "The lowest plasmon is taken as the first energy at which ε₁ rises through zero with an ε₂ under 2, or under 5 if that zero is sharp. The strongest peak of energy loss can lie far higher. Over 8 eV ε₁ often grazes zero, so the plasmon can be many eV wide, and another zero could have counted. Its energy hasn't been tested against measurement.", "The remaining notes are on the crystal's structure and ground state.", "r²SCAN can give a metal moments that are too large, or that the real one lacks, and can choose the wrong order."], "caution": "The crystal's structure or ground state is in some doubt; see the notes after the results.", "values": {"unscreened_plasma_energy_of_free_electrons_eV": 3.34, "least_unscreened_plasma_energy_over_polarisations_eV": 2.94, "polarisation_of_plasmon_and_onset": "along c", "lowest_plasmon_eV": 8.3, "interband_onset_eV": null, "reflectance_percent": {"450 nm": 47, "550 nm": 49, "633 nm": 50, "650 nm": 49}, "permittivity_at_633_nm": {"ε1": -2.3, "ε2": 12}, "interband_ε2": {"0.5 eV": 27, "0.75 eV": 23, "1 eV": 18, "1.25 eV": 15, "1.5 eV": 13, "2 eV": 11, "3 eV": 6.1, "5 eV": 3.4}, "plasmonic_quality_−ε1/ε2_at_633_nm": 0.2, "colour_CIELAB": {"L*": 75, "a*": 0, "b*": 2, "C*": 2}, "sunlight_absorbed_by_an_opaque_piece_percent": 48, "daylight_through_a_10_nm_film_percent": 40, "width_of_hyperbolic_range_eV": 0.0, "absorption_of_a_small_sphere_in_water_um2_per_um3": {"400 to 700 nm": 30, "700 to 1350 nm": 8.9}, "mean_interband_ε2_from_800_to_2500_nm": 18}, "structure": {"cell": {"a": 5.54, "c": 5.364}, "sites": [["Ba", "1a", 0, 0, 0], ["Ca", "2e", 0, 0.5, 0.5], ["Mg", "1c", 0.5, 0.5, 0], ["Rh", "1d", 0.5, 0.5, 0.5]], "relaxed_in": "r²SCAN", "starting_structure": "a calculated one from the Alexandria database"}, "ground_state": {"method": "r²SCAN", "program": "dft", "energy_above_hull_meV_per_atom": 59, "magnetic_order": "ferromagnetic", "kind_of_order_is_decided_in_this_method": false}, "notes_on_the_results": {"notes": ["The free electrons' plasma energy is 3.34 eV (2.9 across c and 4.0 along c). The plasmon is given for light polarised along c, where the crystal conducts best. With the transitions between bands, the lowest plasmon lies at 8.30 eV, where that polarisation's ε₁ rises through zero and ε₂, with the free electrons' part, is 0.69. By axis, the lowest plasmons are: 6.66 eV (a zero at 0.94 eV is too damped) across c and none under 8 eV along c.", "Up to 8 eV, the mean ε₂ of the transitions between bands has a local peak of 2.4 at 7.0 eV. For light polarised along c, the ε₂ of the transitions between bands is already over 1 at 0.3 eV, the lowest energy that is looked at, so no onset is given. A clear window, in which it stays under 1 just above the plasmon, is looked for only where the plasmon lies under 5 eV.", "At 633 nm, by axis, ε is −0.68 + 12i across c and −5.5 + 11i along c. Depending on the polarisation, it reflects 46% across c and 57% along c, a contrast of 11 points.", "Between 0.5 and 5 eV, a small sphere of it in water absorbs with its most prominent peak at 4.48 eV, where its cross-section for each volume is 102 μm² per μm³ and ε is −1.7 + 3.8i for the polarisation that absorbs most. The sphere's plasmon needs ε₁ near −3.5 and a small ε₂.", "From 0.94 eV to 1.62 eV, ε₁ is negative for one polarisation and positive for another, and that is the widest of several such stretches. But to count as hyperbolic it has to be larger in size than ε₂ in both, and no such range is 0.05 eV wide. Within that stretch it comes nearest at 1.20 eV, where ε is 2.1 + 16i across c and −14 + 16i along c.", "The remaining notes are on the crystal's structure and ground state.", "The magnetic order is undecided, since the lowest states are too close to rank with confidence."]}, "run_times": {"this_property": ["r²SCAN single point with independent-particle optics (5 atoms, 588 k-points, 294-point k-mesh for the optics, 95 bands, k·p interpolation between the k-points, spin-polarised): 78 s on 4 vCPUs (AMD EPYC)."]}}